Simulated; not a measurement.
{"formula": "Rh3Pt4Cu2", "space_group": "C2/m", "property": "optical response and colour of a metal", "method": {"name": "r²SCAN", "program": "dft", "known_error": "In our tests on 21 metals, its reflectance near 633 nm missed the measured one by 4 percentage points in the median, but by 19 to 28 in copper, TiN and AuAl₂, and in an earlier test by 38 in VN."}, "notes": ["The spectrum is that of independent particles, without local fields or spin–orbit coupling. The free electrons' damping isn't calculated, but taken as 0.1 eV. The transitions between bands are smeared by 0.1 eV, and their lifetimes, which would smooth peaks and dips, are left out.", "A reflectance is a flat surface's at normal incidence, and the colour is that of its mirror reflection in daylight. They and ε are means over polarisations. The film is free-standing and has that mean ε, and the sunlight is AM1.5G. The sphere is far smaller than the wavelength, and a value for a range is a mean over photon energy.", "r²SCAN puts the filled d bands of Cu too high, so any transitions from them begin too low, in a true metal by some tenths of an eV.", "The lowest plasmon is taken as the first energy at which ε₁ rises through zero with an ε₂ under 2, or under 5 if that zero is sharp."], "structure": {"cell": {"a": 8.533, "b": 3.813, "c": 8.155, "beta": 108.08}, "sites": [["Rh", "2a", 0, 0, 0], ["Rh", "4i", 0.3348, 0, 0.4504], ["Pt", "4i", 0.0017, 0, 0.3302], ["Pt", "4i", 0.3343, 0, 0.111], ["Cu", "4i", 0.3305, 0, 0.7767]], "relaxed_in": "r²SCAN", "starting_structure": "a calculated one from the Alexandria database"}, "values": {"unscreened_plasma_energy_of_free_electrons_eV": 3.78, "least_unscreened_plasma_energy_over_polarisations_eV": 2.82, "polarisation_of_plasmon_and_onset": "in the direction in which the crystal conducts best", "lowest_plasmon_eV": null, "interband_onset_eV": null, "reflectance_percent": {"450 nm": 70, "550 nm": 75, "633 nm": 76, "650 nm": 77}, "permittivity_at_633_nm": {"ε1": -25, "ε2": 32}, "interband_ε2": {"0.5 eV": 156, "0.75 eV": 103, "1 eV": 85, "1.25 eV": 77, "1.5 eV": 60, "2 eV": 30, "3 eV": 14, "5 eV": 5.0}, "plasmonic_quality_−ε1/ε2_at_633_nm": 0.79, "colour_CIELAB": {"L*": 89, "a*": 0, "b*": 3, "C*": 3}, "sunlight_absorbed_by_an_opaque_piece_percent": 24, "daylight_through_a_10_nm_film_percent": 13, "width_of_hyperbolic_range_eV": 0.0, "absorption_of_a_small_sphere_in_water_um2_per_um3": {"400 to 700 nm": 9.6, "700 to 1350 nm": 1.9}, "mean_interband_ε2_from_800_to_2500_nm": 91}, "ground_state": {"method": "r²SCAN", "program": "dft", "energy_above_hull_meV_per_atom": 46, "magnetic_order": "none"}, "notes_on_the_results": {"notes": ["The free electrons' plasma energy is 3.78 eV (4.4 at 33° from c, 3.9 along b and 2.8 at 14° from a). The plasmon is given for light polarised in the direction in which the crystal conducts best. That polarisation's ε₁ first rises through zero at 8.01 eV, but with an ε₂ of 3.0 that is too damped to count as a plasmon. With such a loss a zero counts only if its width is under a fifth of its energy, and this one's width is 6.21 eV. That polarisation has no plasmon up to 24 eV.", "For light polarised in the direction in which the crystal conducts best, the ε₂ of the transitions between bands is already over 1 at 0.3 eV, the lowest energy that is looked at, so no onset is given.", "At 633 nm, depending on the polarisation, the reflectance runs from 74 to 78%, a contrast of 5 points by the unrounded values.", "The absorption of a small sphere of it in water has no strong, clear peak between 0.5 and 5 eV, but rises to 106 μm² per μm³ by 5 eV. The sphere's plasmon needs ε₁ near −3.5 and a small ε₂.", "From 0.45 eV to 1.26 eV, ε₁ is negative for one polarisation and positive for another, and that is the widest of several such stretches. But to count as hyperbolic it has to be larger in size than ε₂ in both, and no such range is 0.05 eV wide. Within that stretch it comes nearest at 0.88 eV, where ε is −47 + 95i at 28° from c and 27 + 87i at 10° from a."]}, "run_times": {"this_property": ["r²SCAN single point with independent-particle optics (9 atoms, 576 k-points, 144-point k-mesh for the optics, 157 bands, k·p interpolation between the k-points): 51 s on 16 vCPUs (AMD EPYC)."]}}